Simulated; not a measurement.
{"formula": "CaMg2WN4", "space_group": "Pmn2_1", "property": "band gap", "method": {"name": "HSE06, without phonons or spin–orbit coupling, but for the values that name the coupling", "program": "dft"}, "notes": ["HSE06's band edges were sought on its k-mesh, at points where the ground state's bands lie at or near their edges, and where its own levels pointed to a narrower gap. So a place that symmetry doesn't fix is usually taken from those bands, and is only rough.", "The change that spin–orbit coupling makes to the gap is from HSE06 made self-consistent with it.", "Coordinates of k are in the reciprocal axes of the conventional cell."], "values": {"band_gap_eV": 4.39, "gap_type": "indirect", "valence_top_at": "zone-boundary point k = (0, 0.5, 0)", "conduction_bottom_at": "Γ", "least_direct_gap_eV": 4.61, "least_direct_gap_at": "near k = (0, 0.07, 0)", "band_gap_with_spin_orbit_eV": 4.39, "least_direct_gap_with_spin_orbit_eV": 4.6}, "structure": {"cell": {"a": 7.197, "b": 5.845, "c": 5.335}, "sites": [["Ca", "2a", 0, 0.1694, 0], ["Mg", "4b", 0.2469, 0.3308, 0.4832], ["W", "2a", 0, 0.8134, 0.474], ["N", "2a", 0, 0.1323, 0.5401], ["N", "2a", 0, 0.7845, 0.1272], ["N", "4b", 0.2122, 0.6686, 0.5949]], "relaxed_in": "r²SCAN", "starting_structure": "a calculated one from the Alexandria database"}, "ground_state": {"method": "r²SCAN", "program": "dft", "energy_above_hull_meV_per_atom": 1, "band_gap_eV": 3.77, "band_gap_with_spin_orbit_eV": 3.76, "magnetic_order": "none"}, "notes_on_the_results": {"on_the_method": {"known_error": "In our tests on crystals other than halides to which it gave 4 to 6 eV, HSE06 missed 14 measured band gaps by 0.4 eV on average, nearly always too narrow, and 28 edges of absorption by as much, either way."}}, "run_times": {"this_property": ["HSE06 single point with band energies, 2 runs (16 atoms): 17 s (3×3×3 k-mesh, bands at 2 k-points) and 24 s (36 k-points, bands at 9 k-points) on 16 vCPUs (AMD EPYC).", "HSE06+SOC single point with band energies (16 atoms, 3×3×3 k-mesh, bands at 2 k-points): 2.2 min on 16 vCPUs (AMD EPYC).", "Together these used 47 vCPU-minutes."]}}